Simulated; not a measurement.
{"step": "CH3O* → CH3* + O*", "face": "Ti₅Si₃(0001)", "about": "Part of a network of reactions for the thermal atomic layer deposition of Ti5Si3 on itself. The slab was cut from the crystal at rev-vdW-DF2's lattice (a = 7.444, c = 5.105 Å), and is 7.7 Å thick, with its lowest 53% of atoms held and Si and Ti outermost. In rev-vdW-DF2 it had the lowest surface energy of 13 endings of 3 low-index faces that aren't polar, each in its smallest cell, at chemical potentials midway between those of the film's equilibria with its two neighbouring solids. It's a magnet in rev-vdW-DF2, with up to 0.3 μB on an atom, and the learned potentials that proposed its structures take no spin. In rev-vdW-DF2's tests of this slab with Cl, CO and an adatom, a finer k-mesh than the energies' moved an energy of adsorption by up to 0.005 eV (0.2%), and more held layers by 0.08 eV (3.8%), where the percentages are of those energies' mean size. The moments lie in the slab's held underside, and the calculated crystal has none. They vary by a few μB a cell with the method and the k-mesh, at little cost in energy. r²SCAN+rVV10 would make the clean slab a stronger magnet, and 10 meV an atom lower than without spin, but that state isn't used.", "method": "Plane-wave PAW DFT in our DFT code. rev-vdW-DF2 made the structures and vibrations, from starts that learned potentials proposed, and r²SCAN+rVV10, optB88-vdW and RPBE are single points on those structures. optB88-vdW is close kin to rev-vdW-DF2, so their agreement shows little, and RPBE has no dispersion, so it binds large fragments too weakly. A star marks what is adsorbed. Each fragment is alone in its cell on a clean face, where a film that grows is crowded and rough. Energies are electronic, with no zero-point energy unless they say so. The slab is Ti54Si36, with its lowest 48 atoms held, in a cell of 1.44 nm² by 25 Å, with a dipole correction. Its k-mesh is 2×2 shifted for structures and 3×3 shifted for energies, which are extrapolated from a Gaussian smearing of 0.2 eV. Each energy had a search for lower electronic states. rev-vdW-DF2's also tested for a magnet, and the other methods have spin only where it found one. Wavenumbers are with the slab held still, so by the reduced mass the stretch of a bond to one of its atoms is too low, by up to about half where that atom is much the lighter. Reactants and products are each at their lowest found, and apart, from runs that aren't among those timed here. Atoms count as bonded within 1.22 times the sum of their covalent radii plus 0.1 Å, and hollows of different stacking aren't told apart.", "search": "The learned potential PET-MAD began 18 scans and 40 guesses with the bonds half made, and refined the lowest, which it also tried at 24 other places. Another learned potential climbed from 32 copies of the lowest tops. DFT tried 2 of the lowest paths, and a lower one may exist. Moves between sites and conformers are taken to be faster than the step. One calculator jumped between all these structures, which is the likely cause of any warning on its trajectory's energy.", "known_errors": ["Against 15 barriers of small molecules on Ru, Rh, Ir and NiAl, derived from measurements (three are those of functionals that match molecular beams, one of them RPBE), the mean absolute error was 0.41 eV (46% of the mean size) in rev-vdW-DF2, 0.50 (55%) in r²SCAN+rVV10, 0.35 (39%) in optB88-vdW and 0.16 (18%) in RPBE. On average rev-vdW-DF2 put the 7 from the gas 0.56 eV (77%) too low, the 5 splittings on the surface 0.29 eV (31%) too low and the 3 recombinations 0.28 eV (22%) too high. In rev-vdW-DF2, 29 differences between them of over 0.2 eV (0.87 on average) were 58% off, and 86% had the right sign. So rev-vdW-DF2 missed our pass mark (0.2 eV and 25%, with differences under 50% off and 85% right in sign). RPBE met it. Trends between faces are barely tested. No measured case had a halogen, a precursor or a large ligand, or was on Mo or a silicide.", "A random 162 steps were searched again on PET-MAD alone, about three times as hard and from another seed. In rev-vdW-DF2 its top was over 0.1 eV lower (about 14% of a typical barrier) in 24, and that much higher in 11. Only 10 of the lower ones were converged saddles that lead to the products, and those were at most 0.5 eV lower.", "As a test of the program alone, VASP made r²SCAN+rVV10 single points on the same structures for 1099 steps of smaller fragments without spin. Its barriers differed from our DFT code's by a mean 0.004 eV (0.6% of their mean size), and by at most 0.03."], "outcome": "The top is a saddle that was converged on DFT's forces, with a negative curvature along its mode. DFT relaxations from its two sides gave the structures before and after it. Those could stop at 0.05 eV/Å, so either may be a shelf and no true minimum.", "top_above_the_reactants_eV": {"rev-vdW-DF2": 0.89, "r²SCAN+rVV10": 0.99, "optB88-vdW": 0.9, "RPBE": 0.97, "range": "0.10 eV, 11% of their mean size (0.10 eV without RPBE)"}, "reaction_energy_eV": {"rev-vdW-DF2": -2.77, "r²SCAN+rVV10": -2.89, "optB88-vdW": -2.78, "RPBE": -2.19, "range": "0.70 eV, 26% of their mean size (0.12 eV without RPBE)", "signs": "agree"}, "rates": {"about": "By transition-state theory, at kT/h over the highest in free energy of the top and the two sides, with no tunnelling, diffusion or count of equivalent paths. Where two fragments meet, a constant is per site, and is to be multiplied by both coverages. The adsorbate's atoms vibrate harmonically on a rigid slab, with imaginary modes and those under 50 cm⁻¹ raised to that, which understates the entropy of what is loosely bound.", "°C": [200, 300, 400], "forward": {"rev-vdW-DF2_zero_point_change_to_the_top_eV": -0.12, "rev-vdW-DF2_prefactor_over_the_top_at_300_°C_per_s": "8.9e+12", "log10_rate_constant_per_s": {"rev-vdW-DF2": [4.7, 6.2, 7.3], "r²SCAN+rVV10": [3.6, 5.3, 6.6], "optB88-vdW": [4.6, 6.1, 7.2], "RPBE": [3.9, 5.5, 6.7], "range": [1.1, 0.9, 0.7], "range_without_RPBE": [1.1, 0.9, 0.7]}}, "backward": {"rev-vdW-DF2_zero_point_change_to_the_top_eV": -0.02, "rev-vdW-DF2_prefactor_over_the_top_at_300_°C_per_s": "7.4e+13", "log10_rate_constant_per_s": {"rev-vdW-DF2": [-25.1, -18.2, -13.4], "r²SCAN+rVV10": [-27.4, -20.1, -15.0], "optB88-vdW": [-25.2, -18.3, -13.5], "RPBE": [-19.6, -13.7, -9.5], "range": [7.8, 6.4, 5.5], "range_without_RPBE": [2.3, 1.9, 1.6]}}}, "in_rev-vdW-DF2": {"apart": {"CH3O*": "O to 3 Ti", "CH3*": "C to 3 Ti", "O*": "O to 6 Ti"}, "along_the_path": {"before": {"eV_against_the_top_on_the_structures_mesh": -0.84, "parting_C1–O5_Å": 1.43, "bonded": "O to 3 Ti"}, "top": {"eV_against_the_top_on_the_structures_mesh": 0.0, "parting_C1–O5_Å": 1.9, "bonded": "C to 1 Ti; O to 3 Ti"}, "after": {"eV_against_the_top_on_the_structures_mesh": -1.9, "parting_C1–O5_Å": 3.0, "bonded": "C to 1 Ti; O to 3 Ti"}}, "at_the_top": {"bonds_to_the_slab_Å": {"C1–Ti(s)": [2.47], "O5–Ti(s)": [1.98, 1.98, 2.11]}, "own_bonds_Å": {"C1–H2": 1.09, "C1–H3": 1.09, "C1–H4": 1.12}, "bader_charge_e": -0.98, "bader_charges_e": {"C1": -0.02, "H2": 0.06, "H3": 0.06, "H4": 0.01, "O5": -1.1}, "work_function_eV": {"clean": 4.54, "with_it": 4.23}, "d_band_centre_of_the_bonded_atoms_when_clean_eV": 0.95, "moment_of_the_cell_μB": {"clean": 2.07, "with_it": 2.66}, "largest_move_of_a_slab_atom_Å": 0.24, "wavenumbers_cm-1": "594i 110 134 186 241 317 444 708 743 1111 1303 1383 2790 3077 3168", "structure_Å": "C1 0.00 0.00 2.25; H2 -0.05 -0.94 2.79; H3 0.65 0.77 2.66; H4 -1.02 0.38 1.98; O5 1.11 -0.65 0.84; Ti(s) -0.51 0.28 -0.15; Ti(s) 0.97 -2.34 -0.16; Ti(s) 2.50 0.31 -0.17"}}, "doubts": ["Some of these results are doubtful; see the notes after them."], "notes_on_the_results": {"doubts": ["CH3O* has no spin in r²SCAN+rVV10, which would make the slab a stronger magnet. Its energy includes rev-vdW-DF2's change with spin less the clean slab's, of -0.04 eV.", "CH3O* had the program's warning on its electronic state: unconfirmed state.", "CH3* has no spin in r²SCAN+rVV10, which would make the slab a stronger magnet. Its energy includes rev-vdW-DF2's change with spin less the clean slab's, of -0.03 eV.", "CH3* had the program's warning on its electronic state: unconfirmed state.", "O* has no spin in r²SCAN+rVV10, which would make the slab a stronger magnet. Its energy includes rev-vdW-DF2's change with spin less the clean slab's, of -0.02 eV.", "O* had the program's warning on its electronic state: unconfirmed state.", "O* has an atom of O sunk below the slab's outer ones, and lies 0.24 eV in rev-vdW-DF2 under its lowest pose without that. Sites under a face weren't sought, so another face's or fragment's may have been missed.", "The top has no spin in r²SCAN+rVV10, which would make the slab a stronger magnet. Its energy includes rev-vdW-DF2's change with spin less the clean slab's, of -0.02 eV.", "The top had the program's warning on its electronic state: unconfirmed state."]}, "run_times": ["a search for a fragment's poses with the learned potential PET-MAD (95 atoms): 319 s on 16 vCPUs (AMD EPYC).", "a search for a step's saddles with the learned potential PET-MAD (95 atoms): 1,328 s on 16 vCPUs (Intel Xeon).", "rev-vdW-DF2 search for a saddle and its ends in our DFT code, with the learned potential PET-MAD choosing the steps (95 atoms): 3,655 s on 16 vCPUs (AMD EPYC).", "rev-vdW-DF2 relaxation of a slab in our DFT code (90 atoms): 360 s on 16 vCPUs (AMD EPYC).", "rev-vdW-DF2 single point on a slab in our DFT code, with a search for lower electronic states, 5 runs (90 to 95 atoms): 38 to 9,352 s each on 16 vCPUs (AMD EPYC, Intel Xeon).", "r²SCAN+rVV10 single point on a slab in our DFT code, with a search for lower electronic states, 2 runs (90 to 95 atoms): 334 to 391 s each on 16 vCPUs (Intel Xeon).", "optB88-vdW single point on a slab in our DFT code, with a search for lower electronic states, 2 runs (90 to 95 atoms): 889 to 1,225 s each on 16 vCPUs (AMD EPYC).", "RPBE single point on a slab in our DFT code, with a search for lower electronic states, 2 runs (90 to 95 atoms): 1,043 to 1,175 s each on 16 vCPUs (AMD EPYC).", "searches for saddles and their ends with a learned potential, and not DFT (95 atoms): 21 s on one shared H100.", "rev-vdW-DF2 force constants of an adsorbate by finite differences in our DFT code (95 atoms): 2,110 s on 16 vCPUs (AMD EPYC)."]}